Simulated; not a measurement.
{"formula": "Zr5As2Te4", "space_group": "R-3m", "property": "orbital make-up of the electronic states", "method": {"name": "r²SCAN+rVV10, with Löwdin's projections of the states", "program": "our DFT code", "known_error": "In our tests on 61 crystals, our DFT code and VASP agreed within 0.05 eV on a centre and 1 point on a share nine times in ten, but another choice of orbitals often changes a share by 10 to 60% of itself, and typically moves a centre by 0.1 eV, or by 0.3 for an early metal's d and 0.7 for a metal's p."}, "notes": ["Our DFT code projects the states on free atoms' orbitals, made orthogonal by Löwdin's method, and our own script averages over energy, so counts and shares are approximate.", "A shell's centre is the mean energy of the middle 80% of its filled states, over all its element's atoms, and its marks are the means around their 10% and 90% points. Its count includes its share of the bonds, so a formally empty shell has one too.", "Energies are from the Fermi level, and states are counted down to −17 eV. A shell may have gaps between its marks, so its centre is a mean and needn't be a level. Weight in a distant band can pull a mark far out, and the centre too.", "Densities of states are of both spins, and are converged to about 5%, except beside narrow peaks and in dips. Those at the Fermi level are averaged over about 0.1 eV, so beside a steep edge they take in its tail.", "The rest of the states lies in shells that aren't named, such as most elements' outer s, or in no orbital, as between the atoms. Most metals' empty p shells aren't projected on, so their neighbours' counts and shares take in part of that weight.", "These states are calculated without spin–orbit coupling, which would split Te 5p."], "structure": {"cell": {"a": 3.878, "c": 61.804}, "sites": [["Zr", "3a", 0, 0, 0], ["Zr", "6c", 0, 0, 0.0626], ["Zr", "6c", 0, 0, 0.4437], ["As", "6c", 0, 0, 0.2473], ["Te", "6c", 0, 0, 0.1403], ["Te", "6c", 0, 0, 0.3637]], "relaxed_in": "r²SCAN+rVV10", "starting_structure": "a calculated one, made by putting other elements into a structure from the Materials Project or the Crystallography Open Database and relaxing it with the learned potential PET-OMat"}, "values": {"filled_shells": {"Zr 4d": {"electrons_per_atom": 3.2, "centre_eV": -2.82, "lower_mark_eV": null, "upper_mark_eV": -0.5}, "As 4s": {"electrons_per_atom": 1.5, "centre_eV": -12.0, "lower_mark_eV": -12.5, "upper_mark_eV": -10.8}, "As 4p": {"electrons_per_atom": 3.7, "centre_eV": -4.11, "lower_mark_eV": -5.5, "upper_mark_eV": -2.7}, "Te 5s": {"electrons_per_atom": 1.7, "centre_eV": -11.78, "lower_mark_eV": -13.1, "upper_mark_eV": -9.3}, "Te 5p": {"electrons_per_atom": 4.3, "centre_eV": -3.53, "lower_mark_eV": -5.7, "upper_mark_eV": -1.4}}, "states_at_the_fermi_level_per_eV_per_atom": 0.28, "mean_states_per_eV_per_atom_in_ranges_from_the_fermi_level": {"−1.5 to 0 eV": 0.48, "−0.3 to 0 eV": 0.26, "0 to 0.3 eV": 0.29, "0 to 1.5 eV": 0.61}, "shares_at_the_fermi_level_percent": {"Zr 4d": 81, "Te 5p": 11, "As 4p": 3, "Te 5s": 1, "the rest": 4}, "states_at_the_fermi_level_per_eV_per_atom_of_its_element": {"Zr 4d": 0.51, "As 4s": 0.004, "As 4p": 0.044, "Te 5s": 0.005, "Te 5p": 0.087}}, "ground_state": {"method": "r²SCAN+rVV10", "program": "our DFT code", "energy_above_hull_meV_per_atom": 12, "magnetic_order": "none"}, "notes_on_the_results": {"notes": ["Part of Zr 4d lies far down, among the s bands, which pull its lower mark down to −7.6 eV, so that isn't given as a value.", "Within 1.5 eV of the Fermi level the density of states, per eV and atom and averaged over about 0.1 eV, is highest (1.17) at the upper end of that range. Within 1.5 eV of the Fermi level it is lowest (0.24) at −0.10 eV."]}, "run_times": {"this_property": ["Our DFT code, r²SCAN+rVV10 single point with density of states (11 atoms, 11×11×11 k-mesh, 20×20×20 k-mesh for the density of states): 1.8 min on 16 vCPUs (AMD EPYC)."]}}